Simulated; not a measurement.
{"formula": "Dy2Be2GeO7", "space_group": "P-42_1m", "property": "dielectric response", "method": {"name": "r²SCAN perturbation theory, at 0 K", "program": "our DFT code", "known_error": "In our tests against measurements, in r²SCAN, electronic permittivities of main-group and closed-shell compounds were typically 4% too high (65 crystals), and static ones under 20 were 4% off (85, mostly measured at room temperature); in oxides with 4f in the core, three electronic ones were within 7% and four static ones under 30 were 1 to 22% off."}, "notes": ["The indices and the reflectance, at normal incidence, hold well below the gap and above the vibrations, and the polarisability is by Clausius and Mossotti's relation. A single permittivity is a mean over directions, and the single index and the reflectance follow from the mean electronic permittivity. The principal indices are listed lowest first, and the birefringence is their spread.", "Tensors have x along a and y in the plane of a and b, and a Born tensor is that of the atom at its site's listed position, with a row for each direction of the field. An element's sites are numbered in the structure's order.", "The listed frequencies are harmonic, at Γ and transverse, with each degenerate set given once. Stability away from Γ wasn't calculated.", "The static permittivity is for a cell that keeps its shape, so it leaves out any part from a piezoelectric strain.", "The remaining notes are on the crystal's structure and ground state.", "Dy is calculated as trivalent, with its 4f electrons held in the core, so their moment and levels are left out. Its PAW file is pslibrary's, regenerated with an added f projector that was set by agreement with VASP.", "The gap in r²SCAN is usually too narrow, but the 4f levels that are left out, above all Pr's and Tb's, can really lie inside a wide gap, and make the real one narrower still."], "values": {"static_permittivity": 12.0, "electronic_permittivity": 3.55, "ionic_permittivity": 8.47, "refractive_index": 1.88, "principal_refractive_indices": [1.856, 1.897, 1.897], "birefringence": 0.042, "reflectance_below_the_gap": 0.094, "electronic_polarisability_Å3_per_formula_unit": 14.3, "static_permittivity_tensor": [[13.4, 0, 0], [0, 13.4, 0], [0, 0, 9.31]], "electronic_permittivity_tensor": [[3.6, 0, 0], [0, 3.6, 0], [0, 0, 3.44]], "born_charges_e": [{"site": "Dy", "mean": 3.76, "tensor": [[3.9, 0.36, -0.09], [0.36, 3.9, -0.09], [-0.31, -0.31, 3.49]]}, {"site": "Be", "mean": 1.8, "tensor": [[1.69, -0.04, -0.03], [-0.04, 1.69, -0.03], [0.14, 0.14, 2.02]]}, {"site": "Ge", "mean": 3.4, "tensor": [[3.41, 0.11, 0], [-0.11, 3.41, 0], [0, 0, 3.38]]}, {"site": "O1", "mean": -2.15, "tensor": [[-2.14, 0.04, 0], [0.04, -2.14, 0], [0, 0, -2.17]]}, {"site": "O2", "mean": -2.19, "tensor": [[-2.15, -0.23, 0], [-0.23, -2.15, 0], [0, 0, -2.28]]}, {"site": "O3", "mean": -2.0, "tensor": [[-1.96, -0.19, 0.26], [-0.12, -2.11, 0.19], [0.23, 0.25, -1.92]]}], "infrared_active_frequencies_cm-1": [89, 127, 170, 188, 201, 212, 253, 272, 301, 313, 328, 357, 385, 392, 444, 482, 494, 528, 584, 631, 669, 772, 775, 789, 833, 837, 917, 986], "permittivity_that_each_adds": [0.52, 0.34, 1.73, 0.49, 0.13, 0.28, 1.97, 0.0, 0.37, 0.71, 0.0, 0.38, 0.08, 0.09, 0.0, 0.09, 0.01, 0.0, 0.4, 0.01, 0.16, 0.22, 0.04, 0.17, 0.02, 0.01, 0.19, 0.06], "other_optical_frequencies_cm-1": [91, 107, 110, 154, 182, 259, 269, 288, 302, 318, 345, 351, 465, 472, 484, 616, 637, 637, 752, 784, 855, 857, 906], "highest_polar_longitudinal_frequency_cm-1": 1026}, "structure": {"cell": {"a": 7.382, "c": 4.777}, "sites": [["Dy", "4e", 0.1582, 0.6582, 0.4945], ["Be", "4e", 0.3648, 0.8648, 0.0479], ["Ge", "2a", 0, 0, 0], ["O", "2c", 0, 0.5, 0.8145], ["O", "4e", 0.3578, 0.8578, 0.7177], ["O", "8f", 0.0811, 0.1712, 0.7832]], "relaxed_in": "r²SCAN", "starting_structure": "a measured one from the Crystallography Open Database"}, "ground_state": {"method": "r²SCAN", "program": "our DFT code", "energy_above_hull_meV_per_atom": 0, "magnetic_order_without_4f_moments": "none"}, "notes_on_the_results": {"notes": ["Of the 8.47 that the ions add to the mean permittivity, 1.97 comes from the vibration at 253 cm⁻¹ (kinetic energy 76% O), 1.73 from that at 170 cm⁻¹ (42% Dy, 27% O and 26% Ge) and 0.71 from that at 313 cm⁻¹ (57% O, 24% Ge and 12% Be). The lowest vibration that adds 0.1 or more is at 89 cm⁻¹ (83% Dy and 12% O), and adds 0.52. The polar vibrations' mean frequency, weighted by what each adds and taken over inverse squares, is 196 cm⁻¹.", "The lowest optical vibration's kinetic energy is 83% Dy and 12% O, and the highest one's 51% O and 48% Be."]}, "run_times": {"this_property": ["Our DFT code, r²SCAN DFPT Γ-point phonons, permittivity and Born charges with their ground state (24 atoms, 45 k-points, 96-point k-mesh for the field's response in a reduced basis): 5.4 min on 16 vCPUs (AMD EPYC)."]}}